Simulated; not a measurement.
{"formula": "Ba2InO3I", "space_group": "P4/nmm", "property": "relaxed structure and formation energy", "method": {"name": "r²SCAN+rVV10", "program": "dft", "known_error": "On layered crystals in our tests, it missed measured formation enthalpies by 0.08 eV per atom and volumes by 1.9% on average. Its competing phases and elements may have used any of our builds. Put on one zero, their energies agreed within 0.13 meV per atom in nine of ten, but about one magnetic run in fifty ended in another state."}, "notes": ["A learned potential took the relaxation's first steps, and DFT finished it. No distortion of lower symmetry was looked for, except any that an order of spins or orbitals brings, so the crystal may be unstable against one.", "The values with spin–orbit coupling rest on a further run, with no atom moved. All the others leave it out.", "The hull is built from a list of measured and predicted phases of these elements, in the same method. Most of those were relaxed by a learned potential and then loosely by DFT, which in a few left the potential's cell as it was.", "A label such as Ba1 counts that element's sites, in the structure's order.", "The formation energy is relative to bcc Ba, fcc In, O₂ molecules and solid I₂.", "Our list of phases has no other structure of this formula, so none was compared.", "The gap of an oxide of Zn, Cd, In or tetravalent Sn in r²SCAN+rVV10 is often half the real one.", "With spin–orbit coupling a gap in r²SCAN+rVV10 is usually too narrow, so it needn't be nearer the real one than the gap without."], "structure": {"origin_choice": 2, "cell": {"a": 4.26, "c": 16.757}, "sites": [["Ba", "2c", 0.25, 0.25, 0.0845], ["Ba", "2c", 0.25, 0.25, 0.3116], ["In", "2c", 0.25, 0.25, 0.8096], ["O", "2c", 0.25, 0.25, 0.9338], ["O", "4f", 0.75, 0.25, 0.2104], ["I", "2c", 0.25, 0.25, 0.5869]], "relaxed_in": "r²SCAN+rVV10", "before_relaxation": {"source": "a calculated one, made by putting other elements into a structure from the Materials Project or the Crystallography Open Database and relaxing it with the learned potential PET-OMat", "space_group": "P4/nmm", "origin_choice": 2, "cell": {"a": 4.321, "c": 17.751}, "sites": [["Ba", "2c", 0.25, 0.25, 0.0814], ["Ba", "2c", 0.25, 0.25, 0.3004], ["In", "2c", 0.25, 0.25, 0.8174], ["O", "2c", 0.25, 0.25, 0.9363], ["O", "4f", 0.75, 0.25, 0.2033], ["I", "2c", 0.25, 0.25, 0.6007]]}}, "values": {"formation_energy_eV_per_atom": -2.437, "energy_above_hull_meV_per_atom": 0, "cohesive_energy_eV_per_atom": 4.88, "band_gap_eV": 2.37, "gap_is_direct": true, "least_direct_gap_eV": 2.37, "density_g_per_cm3": 6.16, "volume_Å3_per_atom": 21.72, "magnetic_order": "none", "formation_energy_with_spin_orbit_eV_per_atom": -2.433, "band_gap_with_spin_orbit_eV": 2.05, "least_direct_gap_with_spin_orbit_eV": 2.05, "dimensions_of_bonding": 2, "is_polar": false, "nearest_neighbours_Å": {"In–O": 2.08, "Ba–O": 2.53, "Ba–I": 3.46}, "neighbours": {"Ba1": "9 O (1 at 2.53, 4 at 3.00 and 4 at 3.03 Å)", "Ba2": "4 O at 2.72 Å and 4 I at 3.46 Å [BaO₄I₄ square antiprism]", "In": "5 O (1 at 2.08 and 4 at 2.16 Å) [InO₅ square pyramid]", "O1": "1 In at 2.08 Å and 5 Ba (1 at 2.53 and 4 at 3.03 Å)", "O2": "2 In at 2.16 Å (162° apart) and 4 Ba (2 at 2.72 and 2 at 3.00 Å)", "I": "4 Ba at 3.46 Å"}, "shortest_distances_of_other_pairs_Å": {"Ba–In": 3.5, "Ba–Ba": 3.8}, "lowest_mixture_of_other_formulas": [{"formula": "Ba3In2O6", "space_group": "I4/mmm", "share_of_atoms": 0.393, "formation_energy_eV_per_atom": -2.481, "structure_is_from": "the Materials Project"}, {"formula": "Ba2OI2", "space_group": "Ibam", "share_of_atoms": 0.357, "formation_energy_eV_per_atom": -2.505, "structure_is_from": "the Materials Project"}, {"formula": "BaIn2O4", "space_group": "Pnma", "share_of_atoms": 0.25, "formation_energy_eV_per_atom": -2.244, "structure_is_by_analogy": true}], "energy_above_that_mixture_meV_per_atom": -7}, "notes_on_the_results": {"notes": ["Through its 9 O, Ba1 shares faces with 5 Ba and 4 In, edges with 4 Ba, and corners with 8 Ba and 1 In. Through its 4 O and 4 I, Ba2 shares faces with 5 Ba, edges with 4 In, and corners with 8 Ba. Through its 5 O, In shares faces with 4 Ba, edges with 4 Ba, and corners with 1 Ba and 4 In (In–O–In 162°).", "The strongest bonds, judged by their lengths, form layers, and the shortest contact between those is I–I at 4.19 Å.", "The relaxed crystal is itself among the listed phases, one from OQMD.", "No moments survive from a start with parallel spins.", "The band gap is direct, at Γ. The valence bands are as high at Z, to within 0.01 eV."]}, "run_times": {"relaxation_and_ground_state": ["r²SCAN+rVV10 single point, 2 runs (14 atoms, 32 k-points): 9 s and 16 s (spin-polarised) on 4 vCPUs (AMD EPYC).", "r²SCAN+rVV10 relaxation (14 atoms, 32 k-points, 8 steps): 28 s on 4 vCPUs (AMD EPYC).", "r²SCAN+rVV10 relaxation (14 atoms, 144 k-points, 2 steps): 10 s on 16 vCPUs (AMD EPYC).", "r²SCAN+rVV10 single point with band energies (14 atoms, 32 k-points, bands at 42 k-points): 6 s on 16 vCPUs (AMD EPYC).", "r²SCAN+rVV10 single point with band energies (14 atoms, 32 k-points, bands at 6 k-points): 10 s on 4 vCPUs (AMD EPYC).", "r²SCAN+rVV10+SOC single point with band energies, 2 runs (14 atoms, 32 k-points): 11 s (bands at 11 k-points) and 17 s (with a search for the band edges over many further k-points) on 16 vCPUs (AMD EPYC).", "Together these used 16 vCPU-minutes."]}}